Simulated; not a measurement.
{"formula": "CaWO4", "space_group": "I4_1/a", "property": "point defect", "of": {"defect": "interstitial O"}, "method": {"name": "HSE06 supercell at one k-point, with the atoms held where r²SCAN left them after a search in PBEsol, and corrected for its size", "program": "VASP 6.6.1, with our DFT code for the band gap and the permittivities, and pydefect 0.10.1 for the correction", "known_error": "This sort of defect wasn't checked systematically, but donors' levels deeper than 0.1 eV were 0.3 eV from measured ones on average, and anion vacancies' 0.5 eV; it binds localised holes less deeply than our study in r²SCAN, by up to 2 eV in the widest gaps."}, "notes": ["Charges from +2 to −2 were calculated, in a supercell of 60 atoms whose images lie 10.0 Å apart. There, at one mean-value k-point, away from Γ, VASP relaxed 17 defect structures with PBEsol, and then, with r²SCAN, the best at each charge that the defect held. A relaxation stops, often at its first step in the second functional, once it is predicted to gain under 4 meV more in the first or 8 meV in the second, and that gain is counted. One that runs out of steps may have up to 50 meV left. The size correction (after Kumagai and Oba) uses a static permittivity of 9.3 to 10.9 by axis.", "Each charge's spin was chosen in PBEsol, at a k-point that splits degenerate levels, so a higher one may be the true one. Only its likeliest places were calculated, so a lower one may have been missed. Only the nearest neighbours are listed, so longer bonds may be left out.", "In such a compound of W, HSE06's gap may be too wide as well as too narrow, and the levels' depths err with it.", "The remaining notes are on the crystal's structure and ground state.", "In a wide-gap oxide of Ti, V, Nb, Ta, Mo or W, the gap in r²SCAN is typically 0 to 15% below the measured edge of absorption, by our tests."], "caution": "Some of these results are doubtful; see the notes after them.", "structure": {"origin_choice": 2, "cell": {"a": 5.243, "c": 11.342}, "sites": [["Ca", "4a", 0, 0.25, 0.125], ["W", "4b", 0, 0.25, 0.625], ["O", "16f", 0.1533, 0.0086, 0.711]], "relaxed_in": "r²SCAN", "starting_structure": "a measured one from the Crystallography Open Database"}, "values": {"host_band_gap_eV": 5.69, "stable_charges": [1, 0, -2], "further_charges_may_be_stable": true, "transition_levels": [{"charges": "+1/0", "above_valence_band_eV": 1.1, "below_conduction_band_eV": 4.59}, {"charges": "0/-2", "above_valence_band_eV": 3.08, "below_conduction_band_eV": 2.61}]}, "ground_state": {"method": "r²SCAN", "program": "our DFT code", "energy_above_hull_meV_per_atom": 0, "magnetic_order": "none"}, "notes_on_the_results": {"notes": ["VASP then ran HSE06 on six of the defect's structures and on the perfect cell, with the atoms held. Those are the states that were stable in r²SCAN or might become so, and the hybrid hasn't tested any other charge. The valence-band top is the perfect cell's highest level, moved by r²SCAN's step from its k-point to the true top, and the gap of 5.7 eV is HSE06's by our DFT code. These values leave out spin–orbit coupling, which narrows the ground state's gap by 0.04 eV.", "The study in r²SCAN has these doubts. At a charge of +2, but for the move of the valence-band top to HSE06's, holes are bound hardly more deeply than in the perfect crystal, if at all, and may lie on the host. So that charge isn't counted. By this method a hole also traps itself in the perfect crystal, by 0.45 eV, so no more than the rest of its depth binds it to the defect. Whether a charge more positive than +1 is stable isn't known, since that turns on an energy that this method can't give. The hybrid ran only on its structures, so a level beside a charge of +2 isn't settled here either.", "As the Fermi level rises through the gap, the defect's charge goes from +1 to 0, then −2. (+1/0) lies 1.10 eV above the valence-band top and 4.59 eV below the conduction-band bottom. (0/−2) lies 3.08 eV above the valence-band top and 2.61 eV below the conduction-band bottom. It takes more than one electron at once, but there the charge −1 lies 0.05 eV higher, so near that a negative U isn't shown.", "Counting from the valence-band top, the study from r²SCAN's energies, in the same gap, has (+2/+1) at 0.18 eV; (+1/0) at 1.12 eV; (0/−1) unsettled at 2.74 eV; (−1/−2) at 3.20 eV. That study's energy at a charge of −1 isn't plain r²SCAN's, whose self-interaction tends to spread a carrier. The trapped hole's energy is taken from its orbital, as calculated in the same structure without that carrier. Not all of that study's levels are settled.", "At a charge of −2, it has 2 W at 1.97 to 2.08 Å, 1 O at 2.39 Å and 1 Ca at 2.41 Å. At a charge of 0, it has 1 O at 1.51 Å. At a charge of +1, with one unpaired electron and 79% of the atoms' spin on two O, it has 1 O at 1.36 Å.", "At a charge of +2, HSE06 leaves a force of 1.9 eV/Å, net of any in the perfect cell, on an atom of a localised state that misses being stable by 0.27 eV, so that state might gain up to some tenths of an eV by relaxing. With self-interaction taken out, the study in r²SCAN traps a hole 3.20 eV from the valence-band top, at a charge of −1. Methods can differ by half an eV or more on such a carrier, even on one structure.", "The remaining notes are on the crystal's structure and ground state.", "An estimate puts this formula's other structure higher. It rests on a stored DFT result in our DFT code's r²SCAN+rVV10, shifted by a fit to the scale of our DFT code's r²SCAN. Only the shift depends on a structure that a learned potential relaxed."]}, "run_times": {"this_property": ["Our DFT code, r²SCAN single point (12 atoms, 75 k-points): 6 s on 4 vCPUs (AMD EPYC).", "Our DFT code, HSE06 single point with band energies (12 atoms, 32 k-points, bands at 1 k-point): 16 s on 16 vCPUs (AMD EPYC).", "Our DFT code, r²SCAN single point with band energies (12 atoms, 128 k-points, bands at 4 k-points): 9 s on 4 vCPUs (AMD EPYC).", "Our DFT code, r²SCAN DFPT Γ-point phonons, permittivity and Born charges with their ground state (12 atoms, 75 k-points, further k-points of its own for the field's response): 15 s on 16 vCPUs (AMD EPYC).", "pydefect, finite-size charge corrections, 30 runs: 2 to 4 s each on 4 vCPUs, summing to 71 s.", "Its runs, timed or not, include those on the perfect crystal, and the semilocal search for the defect's structures."]}}